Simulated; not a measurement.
{"material": "amorphous SiO₂/largely crystalline HfO₂ with an oxide layer of 50% Hg and 50% Lu", "family": "dipole layers between amorphous silica and largely crystalline hafnia", "design": {"dopant": "Lu", "codopant": "Hg", "share": 50}, "added_cations_1e14_per_cm2": {"Hg": 3.63, "Lu": 3.63}, "method": "Learned potentials made this structure. NEP89 quenched the two films, and PET-MAD relaxed them, and then, with every mass set to 25 u, melted the middle of the stack at 5000 K, held it at 3200 K for 4.5 ps, cooled it to 1400 K in 9 ps and then to 100 K, and relaxed it. r²SCAN at 500 eV (PAW, Γ point, dipole correction) then relaxed it for up to 12 steps, towards 0.12 eV/Å. Atoms tagged 0 stayed where the potentials put them, and those tagged 2 moved as one body. The undoped stacks' and crystalline oxides' values were calculated beforehand in the DFT code, with the same PAW files. A threshold shift is the vacuum step of a blank, which is the same stack with a layer of HfO₂, less this stack's.", "check_against_measurements": "This method missed its check: for six elements, differences between mean shifts were 0.32 V off, where 0.25 was allowed and predicting no change gives 0.44. That supports a large change's direction, and not its size. The other quantities are unchecked. No measured shift was compared for Hg. No measured shift was compared for Lu.", "limits": "There is no silicon channel, gate metal or fixed charge, and the layer was put at the interface by hand. The potentials have no explicit long-range electrostatics. PET-MAD's energies favour large dipoles more than r²SCAN's do, so it probably exaggerates differences between layers. The slab's free faces can set its gap. The melt's height is fixed by an assumed volume for each oxide, which the added thickness mostly repeats.", "note": "This is one small glass. Its step scatters from glass to glass by 0.6 to 1.2 V, depending on the layer, so only the mean of many is a prediction. A state's shares are as the DFT code divides it among the atoms, and another division would give other shares.", "zero_of_the_shifts": "The blank only adds HfO₂ to HfO₂, which should shift nothing, yet its vacuum step lies 0.26 ± 0.05 V from that of the stack with no layer, for an unknown cause. So the zero of these shifts is unsure by about that much, and those from the blank were mostly more negative than the measured ones.", "left_out_of_the_mean_because": "the gap was under 0.2 eV", "r2SCAN": {"vacuum_step_hafnia_less_silica_eV": -1.975, "slab_gap_eV": 0.053, "highest_filled_state_shares": {"Si": 0.03, "O": 0.94, "Hf": 0.0, "Hg": 0.01, "Lu": 0.03}, "lowest_empty_state_shares": {"Si": 0.0, "O": 0.91, "Hf": 0.04, "Hg": 0.04, "Lu": 0.02}, "threshold_shift_V": 0.557, "largest_force_left_eV_per_angstrom": 0.102, "dopants": {"Hg": {"effective_coordination_number": 2.5, "oxygen_bond_angstrom": 2.144, "share_of_its_oxygens_on_Si": 0.4, "share_of_its_oxygens_on_Hf": 0.6}, "Lu": {"effective_coordination_number": 5.43, "oxygen_bond_angstrom": 2.221, "share_of_its_oxygens_on_Si": 0.59, "share_of_its_oxygens_on_Hf": 0.59}}, "Si_O_Si_bridges": 38, "oxygens_on_one_Si": 20, "O_O_bonds": 0}, "structure_from_the_learned_potentials": {"cell_angstrom": [10.5, 10.5, 29.0], "elements": "Si O O Si Si Si Si O O Si Si O Si O O O O O O Si O O Si O O O O Si O Si O Si O O O O O O Si O O O Si O Si O Si Si O Si O Si Si O O Si O O O O O O O Si O Si O O O O O O O O O Hf Hf Hf O O O Hf O Hf O Hf O Hf Hf Hf O O O Hf O O Hf Hf O O Hf Hf O O O Hf O O Hf O O Hf O O O O O Hf Hf O O Hf O O Hf O O Hf Hf O O O O O O O O O O O Hf O O O O Hg Lu Hg Hg Lu O O Lu O O O O O Lu O Hg O", "tags": "000110000011010101110110011001011111011101001111100011011110010010101010121212222212222122112112112121211122111211212122112212222111211211211122111111111111111111", "positions_angstrom": [[0.76, 0.581, 5.897], [4.452, 4.374, 8.063], [8.65, 3.185, 6.786], [2.884, 1.202, 10.761], [9.65, 4.4, 10.612], [4.683, 7.5, 6.596], [5.706, 1.906, 5.989], [0.191, 9.733, 6.604], [2.17, 0.05, 5.244], [8.631, 1.666, 6.197], [7.289, 6.057, 10.709], [3.678, 7.263, 10.662], [9.533, 9.768, 7.746], [2.626, 4.275, 13.345], [4.379, 6.017, 5.983], [0.578, 4.395, 11.381], [1.183, 1.844, 6.822], [2.105, 2.322, 11.538], [8.87, 5.787, 11.046], [7.159, 3.219, 11.567], [5.341, 3.475, 5.725], [5.592, 10.372, 9.673], [5.667, 2.707, 16.624], [3.704, 10.429, 7.499], [3.813, 7.754, 7.952], [4.146, 0.707, 11.731], [10.395, 8.854, 11.328], [9.352, 4.511, 7.39], [2.787, 3.875, 6.086], [4.316, 6.848, 15.423], [4.206, 8.718, 5.606], [1.505, 3.52, 12.459], [10.227, 10.06, 9.152], [1.917, 6.855, 18.294], [8.735, 3.163, 11.168], [6.187, 9.784, 12.364], [7.197, 1.58, 5.446], [6.479, 6.834, 11.842], [3.182, 4.429, 9.125], [6.551, 4.54, 10.752], [8.646, 0.603, 7.439], [3.68, 4.31, 10.619], [1.56, 3.396, 7.033], [2.054, 3.38, 8.579], [2.923, 7.301, 9.244], [4.68, 6.709, 13.819], [0.811, 9.367, 10.121], [10.365, 2.533, 14.944], [1.603, 8.243, 9.286], [7.62, 7.162, 7.745], [9.89, 1.242, 5.204], [4.726, 0.668, 8.529], [5.736, 0.331, 11.268], [1.084, 2.317, 16.001], [8.622, 8.436, 7.742], [1.275, 6.827, 15.584], [7.155, 6.756, 9.251], [3.701, 1.569, 9.43], [4.424, 2.557, 15.634], [9.582, 4.357, 8.986], [0.354, 4.46, 6.754], [1.916, 10.448, 10.591], [4.675, 0.869, 5.27], [4.265, 4.461, 6.438], [6.48, 1.792, 11.236], [3.661, 10.243, 5.874], [2.383, 5.828, 8.862], [8.454, 5.859, 7.161], [2.789, 7.44, 15.484], [5.608, 1.663, 7.606], [6.967, 3.591, 13.136], [6.298, 7.531, 6.858], [10.082, 3.354, 18.193], [6.52, 1.553, 23.794], [4.345, 5.397, 16.16], [5.082, 1.552, 22.268], [8.22, 0.231, 16.266], [10.338, 5.047, 22.264], [6.194, 10.3, 21.981], [8.965, 5.046, 23.732], [3.668, 6.807, 21.789], [10.332, 1.551, 22.265], [7.708, 6.368, 14.5], [5.08, 8.553, 22.274], [3.666, 10.305, 21.786], [7.667, 10.3, 23.366], [8.926, 3.291, 21.781], [3.287, 6.901, 19.744], [7.67, 6.799, 23.366], [7.671, 3.296, 23.364], [10.15, 1.483, 20.086], [2.331, 5.001, 19.939], [3.709, 8.557, 23.746], [0.899, 5.09, 18.455], [4.656, 10.021, 18.1], [8.92, 6.801, 21.782], [3.416, 10.406, 19.664], [8.616, 10.322, 19.584], [1.268, 8.552, 23.793], [10.053, 5.098, 20.17], [2.417, 6.801, 23.371], [8.761, 3.184, 19.702], [6.203, 3.3, 21.973], [9.806, 0.202, 17.806], [6.69, 1.489, 16.424], [3.589, 3.241, 19.641], [0.954, 3.299, 21.973], [6.526, 5.047, 23.794], [7.693, 4.462, 14.747], [2.307, 8.705, 19.932], [7.186, 6.829, 17.966], [2.419, 3.299, 23.367], [5.096, 3.23, 18.093], [4.817, 8.591, 20.2], [0.946, 6.801, 21.98], [4.69, 6.88, 18.308], [0.944, 10.302, 21.98], [8.599, 6.74, 19.638], [2.415, 10.302, 23.37], [8.961, 8.551, 23.736], [4.881, 4.996, 20.051], [5.999, 8.507, 18.502], [3.71, 1.552, 23.742], [3.676, 3.298, 21.785], [5.87, 5.228, 18.224], [6.195, 6.802, 21.983], [1.274, 5.049, 23.793], [10.331, 8.552, 22.266], [5.086, 5.049, 22.269], [7.455, 8.48, 19.976], [7.532, 4.826, 19.414], [9.976, 8.612, 20.028], [8.917, 10.302, 21.779], [2.278, 3.423, 17.952], [9.474, 3.891, 15.17], [6.521, 8.55, 23.796], [2.247, 1.662, 19.766], [7.646, 1.588, 19.518], [1.268, 1.555, 23.795], [4.705, 1.544, 20.212], [0.903, 1.698, 18.213], [1.271, 5.379, 16.351], [3.714, 5.05, 23.738], [8.96, 1.546, 23.739], [6.659, 4.077, 16.428], [8.758, 7.411, 16.208], [4.434, 5.791, 11.895], [3.758, 0.234, 13.804], [3.736, 10.192, 16.231], [2.744, 3.872, 15.661], [9.857, 6.633, 18.127], [0.422, 8.084, 16.165], [6.489, 8.087, 13.782], [2.008, 10.457, 17.939], [5.396, 8.001, 15.845], [0.666, 6.337, 14.154], [7.867, 9.23, 15.065], [9.35, 1.304, 15.036], [0.796, 8.65, 18.315], [7.499, 9.747, 17.889], [0.342, 7.591, 12.721], [0.51, 2.715, 13.462]]}, "structure_after_r2SCAN": {"cell_angstrom": [10.5, 10.5, 29.0], "elements": "Si O O Si Si Si Si O O Si Si O Si O O O O O O Si O O Si O O O O Si O Si O Si O O O O O O Si O O O Si O Si O Si Si O Si O Si Si O O Si O O O O O O O Si O Si O O O O O O O O O Hf Hf Hf O O O Hf O Hf O Hf O Hf Hf Hf O O O Hf O O Hf Hf O O Hf Hf O O O Hf O O Hf O O Hf O O O O O Hf Hf O O Hf O O Hf O O Hf Hf O O O O O O O O O O O Hf O O O O Hg Lu Hg Hg Lu O O Lu O O O O O Lu O Hg O", "tags": "000110000011010101110110011001011111011101001111100011011110010010101010121212222212222122112112112121211122111211212122112212222111211211211122111111111111111111", "positions_angstrom": [[0.76, 0.581, 5.897], [4.452, 4.374, 8.063], [8.65, 3.185, 6.786], [2.948, 1.222, 10.735], [9.652, 4.382, 10.599], [4.683, 7.5, 6.596], [5.706, 1.906, 5.989], [0.191, 9.733, 6.604], [2.17, 0.05, 5.244], [8.631, 1.666, 6.197], [7.238, 5.898, 10.619], [3.551, 7.326, 10.675], [9.533, 9.768, 7.746], [2.697, 4.431, 13.184], [4.379, 6.017, 5.983], [0.607, 4.415, 11.329], [1.183, 1.844, 6.822], [2.156, 2.304, 11.569], [8.821, 5.732, 11.067], [7.223, 3.104, 11.415], [5.341, 3.475, 5.725], [5.566, 10.282, 9.607], [5.454, 2.65, 16.403], [3.704, 10.429, 7.499], [3.813, 7.754, 7.952], [4.23, 0.716, 11.682], [10.422, 9.024, 11.335], [9.352, 4.511, 7.39], [2.787, 3.875, 6.086], [4.158, 6.879, 15.389], [4.206, 8.718, 5.606], [1.577, 3.588, 12.363], [10.24, 10.127, 9.133], [1.596, 6.821, 18.104], [8.842, 3.097, 11.208], [6.209, 9.664, 12.233], [7.197, 1.58, 5.446], [6.331, 6.563, 11.775], [3.178, 4.437, 9.091], [6.696, 4.34, 10.466], [8.646, 0.603, 7.439], [3.677, 4.295, 10.585], [1.56, 3.396, 7.033], [2.054, 3.38, 8.579], [2.876, 7.33, 9.214], [4.554, 6.838, 13.8], [0.831, 9.435, 10.078], [10.231, 2.444, 14.793], [1.539, 8.252, 9.25], [7.62, 7.162, 7.745], [9.89, 1.242, 5.204], [4.726, 0.668, 8.529], [5.781, 0.255, 11.169], [0.839, 2.177, 15.958], [8.622, 8.436, 7.742], [1.114, 6.782, 15.418], [7.148, 6.747, 9.247], [3.762, 1.627, 9.424], [4.194, 2.502, 15.432], [9.582, 4.357, 8.986], [0.354, 4.46, 6.754], [1.998, 10.464, 10.522], [4.675, 0.869, 5.27], [4.265, 4.461, 6.438], [6.624, 1.643, 11.11], [3.661, 10.243, 5.874], [2.374, 5.836, 8.857], [8.454, 5.859, 7.161], [2.617, 7.431, 15.454], [5.608, 1.663, 7.606], [6.856, 3.523, 12.952], [6.298, 7.531, 6.858], [9.79, 3.323, 17.985], [6.187, 1.522, 23.562], [4.146, 5.368, 16.026], [4.749, 1.52, 22.036], [8.06, 0.203, 16.006], [10.004, 5.016, 22.032], [5.861, 10.269, 21.749], [8.632, 5.015, 23.5], [3.335, 6.776, 21.556], [9.999, 1.52, 22.033], [7.595, 6.285, 14.36], [4.746, 8.522, 22.042], [3.333, 10.274, 21.554], [7.334, 10.269, 23.134], [8.593, 3.26, 21.548], [2.987, 6.832, 19.533], [7.337, 6.768, 23.134], [7.337, 3.265, 23.132], [9.826, 1.452, 19.843], [1.989, 4.964, 19.745], [3.376, 8.526, 23.514], [0.602, 5.028, 18.246], [4.344, 10.052, 17.824], [8.587, 6.77, 21.549], [3.152, 10.343, 19.43], [8.29, 10.276, 19.349], [0.935, 8.521, 23.561], [9.709, 5.066, 19.928], [2.084, 6.77, 23.138], [8.444, 3.214, 19.484], [5.87, 3.269, 21.741], [9.54, 0.159, 17.58], [6.546, 1.491, 16.154], [3.289, 3.239, 19.406], [0.62, 3.268, 21.741], [6.192, 5.016, 23.562], [7.525, 4.382, 14.568], [1.991, 8.649, 19.736], [6.892, 6.773, 17.744], [2.086, 3.268, 23.135], [4.85, 3.163, 17.871], [4.486, 8.583, 19.922], [0.613, 6.77, 21.748], [4.375, 6.834, 18.11], [0.611, 10.271, 21.748], [8.239, 6.702, 19.415], [2.082, 10.271, 23.138], [8.628, 8.52, 23.504], [4.537, 4.955, 19.798], [5.643, 8.521, 18.09], [3.377, 1.521, 23.51], [3.342, 3.267, 21.552], [5.549, 5.192, 17.942], [5.862, 6.771, 21.75], [0.94, 5.018, 23.561], [9.998, 8.521, 22.034], [4.753, 5.018, 22.037], [7.089, 8.455, 19.702], [7.201, 4.787, 19.188], [9.61, 8.573, 19.775], [8.583, 10.271, 21.547], [2.002, 3.396, 17.778], [9.28, 3.751, 15.009], [6.188, 8.519, 23.564], [1.95, 1.606, 19.608], [7.346, 1.564, 19.362], [0.935, 1.524, 23.562], [4.406, 1.497, 19.935], [0.6, 1.675, 18.023], [1.061, 5.327, 16.175], [3.381, 5.019, 23.506], [8.627, 1.515, 23.507], [6.418, 4.04, 16.216], [8.526, 7.381, 16.071], [4.189, 5.799, 11.918], [3.644, 0.093, 13.63], [3.033, 10.186, 16.003], [2.515, 3.794, 15.433], [9.546, 6.59, 17.898], [0.214, 8.028, 15.953], [6.409, 7.97, 13.549], [1.71, 10.398, 17.764], [5.225, 7.988, 15.929], [0.64, 6.28, 13.954], [7.743, 9.125, 14.893], [9.259, 1.174, 14.712], [0.475, 8.611, 18.085], [7.214, 9.756, 17.627], [0.334, 7.645, 12.608], [0.726, 2.868, 13.568]]}, "run_times": ["melt and quench of 2 cells with the learned potential PET-MAD, 64 runs (162 atoms): 2,402 to 5,779 s each on 4 vCPUs (AMD EPYC, Intel Xeon).", "r²SCAN relaxation, 122 runs (162 atoms): 155 to 1,559 s each on 16 vCPUs (AMD EPYC, Intel Xeon).", "HSE06 single point, 3 runs (162 atoms): 502 to 911 s each on 16 vCPUs (AMD EPYC, Intel Xeon)."]}